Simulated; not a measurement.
{"film": "amorphous In–Ga–Zn oxide (In:Ga:Zn = 3:2:1)", "defect": "an added water molecule", "method": "Plane-wave PAW DFT in our DFT code, at the one k-point (¼, ¼, ¼) and at the film's own fixed lattice. r²SCAN found the structures, with the middle of a smooth cutoff at 330 eV in the searches and then at 540 eV. HSE06, DD-PBE0 and HISS are single points at those structures, at 510 eV. DD-PBE0 has 1/ε∞ = 0.267 of exact exchange, by the film's calculated ε∞, and HISS is a double range-separated hybrid. An even number of electrons was relaxed without spin, and then tested for a lower magnetic state in r²SCAN, but not in the hybrids. \"HSE06, relaxed\" is no single point, but has each structure converged again in HSE06. At each charge DFT relaxed starting structures about the site. Where a first round of those gave a form of the wanted sort, with an even number of electrons, a learned potential proposed more. The lowest form of that sort was taken, which needn't be the lowest in the cell. Where hops were searched, it then settled, step by step, into any lower minimum that it reaches with its charge kept, either over less than 0.2 eV or, if that minimum is no hop away, by a way no higher than its lowest hop. The film wasn't annealed about it. Only the neutral molecule was searched, whole or split into two hydroxyls. For those, each H in turn was also tried on every O within 6 Å of the chosen one, so they needn't be neighbours. The first starts lay within about 3.5 Å of the chosen O, and were followed wherever they relaxed to. No dispersion correction was added, which would lower a molecule's energy in the film. Its turning and rattling are treated as harmonic vibrations, which is crude in a wide void. A formation energy counts from the free molecule at rest. A site that has no such form, as one that traps nothing, has no value. Two sites that lead to one form count once. Each quantity is over the sites that have it in all the methods shown, if there are at least four, and a method that lacks over a fifth of its sites isn't shown. Any groups are by the metals about the defect's anion, or for a level or a filling about the O that was taken out.", "film's_making": "The film is modelled by 8 cubic, periodic and stoichiometric cells of 174 atoms, with no surface and no hydrogen of their own. A learned potential cooled each from a melt, at 10 K/ps from 1,900 to 700 K, at no pressure. r²SCAN relaxed the cells to zero pressure, though a cube keeps a shear stress of about 1 GPa, and aged them: it put a vacancy (neutral, and +2) or a proton at each O, or a hydride beside each metal atom, relaxed, undid that and relaxed again, and kept any form that was over 0.04 eV lower with no O–O or metal–metal bond. A wider search can still find lower ones. A sputtered or ALD film isn't made so, and its structure may differ.", "known_errors": {"levels": "At 30 sites of ten such defects in three compositions, r²SCAN's search was repeated with up to twice the starts and other random shakes. Of their 55 forms, 51 kept their energy within 0.05 eV. The other four differed by 0.3 to 0.5 eV (20 to 35% of r²SCAN's mean gap), two each way, so a search can miss a lower form. In cells four times as large, relaxed again in r²SCAN at the lower cutoff and with no new search, 55 formation energies moved by 0.13 eV, and 39 levels by 0.12 (root mean squares; both about 9% of that gap). Those of charged added O, of two holes and of two trapped electrons moved by up to 0.5. At the same structures, 16 r²SCAN levels differed in VASP by 0.04 eV, and 47 formation energies by 0.08 (root mean squares; 3 and 6% of that gap)."}, "lab_check": {"levels": "No energy or level of this defect in an amorphous film was compared with a measurement, so those and their trends with composition are unchecked. In crystals, the enthalpies of making Zn(OH)₂, GaOOH and In(OH)₃ from their metals' oxides and water vapour were compared with measured ones, at 298 K and with r²SCAN's harmonic modes. HSE06's were 20% off (0.14 eV for each H₂O; a root mean square), within our bar of 0.2 eV, DD-PBE0's 19%, HISS's 18% and r²SCAN's 6%. HSE06's changes between metals were off by 97% of the measured changes (0.2 eV), which misses our bar of 50%, mostly as it binds GaOOH's water too weakly. The other hybrids' were about as far off, and r²SCAN's by 25%."}, "density_g/cm³": 6.15, "sites": "8 in 8 cells, each an O that was chosen beside its cell's widest void", "mean_gap_eV": {"r²SCAN": 1.33, "HSE06": 2.41, "DD-PBE0": 3.27, "HISS": 3.34, "HSE06, relaxed": 2.49}, "the formation energy at charge 0, as two hydroxyls, in eV": {"sites": 7, "mean": {"r²SCAN": -1.16, "HSE06": -0.83, "DD-PBE0": -0.87, "HISS": -0.98, "HSE06, relaxed": -0.83}, "standard_deviation": {"r²SCAN": 0.39, "HSE06": 0.41, "DD-PBE0": 0.42, "HISS": 0.48, "HSE06, relaxed": 0.41}, "least": {"r²SCAN": -1.54, "HSE06": -1.2, "DD-PBE0": -1.24, "HISS": -1.38, "HSE06, relaxed": -1.19}, "most": {"r²SCAN": -0.58, "HSE06": -0.24, "DD-PBE0": -0.25, "HISS": -0.25, "HSE06, relaxed": -0.22}}, "the formation energy at charge 0, as a whole molecule, in eV": {"sites": 8, "mean": {"r²SCAN": -0.57, "HSE06": -0.26, "DD-PBE0": -0.29, "HISS": -0.36, "HSE06, relaxed": -0.26}, "standard_deviation": {"r²SCAN": 0.21, "HSE06": 0.25, "DD-PBE0": 0.25, "HISS": 0.27, "HSE06, relaxed": 0.25}, "least": {"r²SCAN": -0.87, "HSE06": -0.63, "DD-PBE0": -0.66, "HISS": -0.79, "HSE06, relaxed": -0.62}, "most": {"r²SCAN": -0.28, "HSE06": 0.12, "DD-PBE0": 0.1, "HISS": 0.08, "HSE06, relaxed": 0.12}}, "the energy of the lowest two hydroxyls over the lowest whole molecule's, in eV": {"sites": 7, "mean": {"r²SCAN": -0.55, "HSE06": -0.52, "DD-PBE0": -0.52, "HISS": -0.55, "HSE06, relaxed": -0.51}, "standard_deviation": {"r²SCAN": 0.34, "HSE06": 0.38, "DD-PBE0": 0.38, "HISS": 0.44, "HSE06, relaxed": 0.38}, "least": {"r²SCAN": -0.94, "HSE06": -0.97, "DD-PBE0": -0.98, "HISS": -1.05, "HSE06, relaxed": -0.98}, "most": {"r²SCAN": -0.01, "HSE06": 0.02, "DD-PBE0": 0.01, "HISS": 0.02, "HSE06, relaxed": 0.01}}}